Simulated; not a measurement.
{"formula": "BaLa3Se4", "space_group": "P6_3/mmc", "property": "plasma frequency and Fermi velocity", "method": {"name": "r²SCAN+rVV10", "program": "The DFT code and BoltzTraP2 26.3.1", "known_error": "In our tests on 28 metals, its plasma frequencies missed the measured ones by 13% in the median and were mostly too high, most of all in the magnets Fe and FeSn, at 1.7 and 2.6 times the measured."}, "notes": ["BoltzTraP2 interpolated the bands from 1655 irreducible k-points. The sums over the Fermi surface are at 300 K, without spin–orbit coupling. The plasma frequency is Drude's, unscreened. All electrons are taken to have one mean free path λ, which isn't calculated. Correlations that make electrons heavier are left out."], "values": {"plasma_frequency_eV": 3.44, "rms_fermi_velocity_1e5_m_per_s": 5.13, "resistivity_times_mean_free_path_1e-16_ohm_m2": 22.7, "lowest_plasma_frequency_eV": 2.6, "highest_plasma_frequency_eV": 3.79, "resistivity_times_mean_free_path_along_best_axis_1e-16_ohm_m2": 19.1, "resistivity_times_mean_free_path_along_worst_axis_1e-16_ohm_m2": 35.9}, "structure": {"cell": {"a": 4.345, "c": 29.068}, "sites": [["Ba", "2c", "1/3", "2/3", 0.25], ["La", "2a", 0, 0, 0], ["La", "4f", "1/3", "2/3", 0.6183], ["Se", "4e", 0, 0, 0.1788], ["Se", "4f", "1/3", "2/3", 0.0597]], "relaxed_in": "r²SCAN+rVV10", "starting_structure": "a calculated one from the Alexandria database"}, "ground_state": {"method": "r²SCAN+rVV10", "program": "dft", "energy_above_hull_meV_per_atom": 25, "magnetic_order": "none"}, "notes_on_the_results": {"notes": ["The plasma frequency is 3.79 eV in the ab plane and 2.60 along c, with a root mean square of 3.44. On their own k-mesh, these sums have 0.51 states per eV and atom at the Fermi level.", "The resistivity times λ is 19.1 × 10⁻¹⁶ Ω m² in the ab plane and 35.9 along c, with a harmonic mean of 22.7."]}, "run_times": {"this_property": ["r²SCAN+rVV10 single point with band energies, 12 runs (16 atoms, 162 k-points): from 17 s (bands at 32 k-points) to 1.8 min (bands at 827 k-points) on 16 vCPUs (AMD EPYC), summing to 14 min.", "BoltzTraP2, band interpolation and Boltzmann transport, 6 runs (16 atoms, 8 bands): from 6 s (54 irreducible k-points) to 27 s (1,655 irreducible k-points) on 4 vCPUs, summing to 68 s.", "Together these used 3.9 vCPU-hours."]}}